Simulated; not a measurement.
{"formula": "Hf4TiZn5", "space_group": "P4/mmm", "property": "Bader charges", "method": {"name": "r²SCAN, with Bader's analysis of the density", "program": "our DFT code", "known_error": "In our tests on over 100 crystals, our DFT code's and VASP's mean charges of an element differed by 0.01 e in the median, and by about 0.3 e at most, in perchlorates, where our DFT code's match a calculation with all the electrons."}, "notes": ["A Bader charge is not an oxidation state: in a salt it's usually smaller, and in an alloy it also counts how the atoms share the space.", "Our own script averages the atoms' charges, and gives any maximum of the density on a bond between two like atoms of a non-metal or metalloid to those atoms.", "Electrons between the atoms, as in an electride, count as an atom's unless the density has a maximum there.", "The values leave out spin–orbit coupling."], "caution": "The crystal's structure or ground state is in some doubt; see the notes after the results.", "structure": {"cell": {"a": 3.249, "c": 16.251}, "sites": [["Hf", "2g", 0, 0, 0.1934], ["Hf", "2g", 0, 0, 0.3978], ["Ti", "1a", 0, 0, 0], ["Zn", "1d", 0.5, 0.5, 0.5], ["Zn", "2h", 0.5, 0.5, 0.0896], ["Zn", "2h", 0.5, 0.5, 0.2955]], "relaxed_in": "r²SCAN", "starting_structure": "a calculated one from the Alexandria database"}, "values": {"mean_charges_e": {"Hf": 1.06, "Ti": 1.07, "Zn": -1.06}, "mean_basin_volumes_Å3": {"Hf": 16.6, "Ti": 12.3, "Zn": 18.6}}, "ground_state": {"method": "r²SCAN", "program": "our DFT code", "energy_above_hull_meV_per_atom": 18, "magnetic_order": "antiferromagnetic", "kind_of_order_is_decided_in_this_method": false}, "notes_on_the_results": {"notes": ["The remaining notes are on the crystal's structure and ground state.", "The magnetic order is undecided, since the lowest states are too close to rank with confidence. Only some starts reach its moments, and DFT often gives such a metal moments that the real one lacks, so this one's may not be real."]}, "run_times": {"this_property": ["Our DFT code, r²SCAN single point with Bader charges (20 atoms, 256 k-points, spin-polarised): 3.1 min on 16 vCPUs (Intel Xeon)."]}}